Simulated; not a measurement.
{"formula": "BaTiO3", "space_group": "Amm2", "property": "surface energy and band edges", "of": {"face": "(1 0 0)", "termination": "half a plane of BaO, with TiO2 at 1.98 Å beneath it as cut"}, "method": {"name": "r²SCAN on a slab, with HSE06 for the band edges that are marked so", "program": "dft", "known_error": "In our tests on ten faces, ionisation energies were on average 0.4 eV off in HSE06 and 0.8 in r²SCAN, and up to 1.1 and 1.7 too low (MgO), and seven faces' affinities 0.3 and 0.4 eV off on average, and up to 0.9 and 1.2; the surface energy is untested."}, "notes": ["Those differ slightly, which adds to the error of any difference between the runs, and can by itself fail a check.", "The band edges are the crystal's own, and leave out the face's states in the gap.", "The cut leaves half of one plane on each side, and a face that ends in a whole plane can have very different values.", "The cut breaks 36.5 Ba–O (2.80 to 2.98 Å) and 6.1 Ti–O (1.99 Å) bonds per nm², for the two new faces together.", "The slab is bare and stoichiometric. A learned potential (PET-OMat) chose its cut and starting positions, from which r²SCAN relaxed it, with its middle held. A reconstruction may have been missed.", "The remaining notes are on the crystal's structure and ground state.", "The gap in r²SCAN is typically 20 to 30% too narrow, by our tests."], "caution": "Some of these results are doubtful; see the notes after them.", "structure": {"cell": {"a": 3.963, "b": 5.716, "c": 5.749}, "sites": [["Ba", "2a", 0, 0, 0], ["Ti", "2b", 0.5, 0, 0.4844], ["O", "2a", 0, 0, 0.5181], ["O", "4e", 0.5, 0.243, 0.2713]], "relaxed_in": "r²SCAN", "starting_structure": "a measured one from the Crystallography Open Database", "slab": {"atoms": 60, "thickness_A": 23.8, "surface_cell": {"a": 4.05, "b": 8.11, "gamma": 89.7}}}, "values": {"surface_energy_J_per_m2": 1.24, "ionisation_energy_eV": 4.1, "electron_affinity_eV": 1.44, "ionisation_energy_hse06_eV": 4.79, "electron_affinity_hse06_eV": 1.04, "gap_at_face_eV": 2.55, "filled_surface_states_above_valence_top_eV": 0.1, "tensile_surface_stress_averaged_over_directions_N_per_m": 1.3, "outer_atoms_move_out_from_slab_middle_A": {"Ba": -0.08, "O": -0.02}}, "measured": ["Measured on BaTiO3 (P4mm): electron affinity 3.82 eV.", "Measured on BaTiO3 (phase not stated): electron affinity 3.82 eV (conduction band minimum relative to vacuum)."], "ground_state": {"method": "r²SCAN", "program": "dft", "energy_above_hull_meV_per_atom": 0, "magnetic_order": "none"}, "notes_on_the_results": {"notes": ["The surface stress isn't converged with thickness: a thinner slab gives 1.6 N/m.", "Another cut of this face gives 1.13 J/m², as the mean of its two sides."]}, "run_times": {"this_property": ["The learned potential PET-OMat, first guess at the structure, which DFT may not use (5 atoms): 9 s on 4 vCPUs (AMD EPYC).", "The learned potential PET-OMat, screening and relaxations of candidate slabs, 4 runs (at most 128 atoms): from 31 s (1 face) to 2.4 min (12 faces) on 16 vCPUs, summing to 4.2 min.", "r²SCAN single point, 14 runs: from 4 s (5 atoms, 175 k-points) to 68 s (35 atoms, 24 k-points, cell with vacuum) on 4 vCPUs (AMD EPYC), summing to 5.5 min.", "r²SCAN single point, 5 runs: from 19 s (40 atoms, 15 k-points, cell with vacuum) to 4.5 min (90 atoms, 42 k-points, cell with vacuum) on 16 vCPUs (AMD EPYC), summing to 7.0 min.", "r²SCAN relaxation in a fixed cell, 6 runs (cell with vacuum): from 14 s (20 atoms, 16 k-points, 6 steps) to 41 s (60 atoms, 8 k-points, 7 steps) on 16 vCPUs (AMD EPYC), summing to 2.3 min.", "r²SCAN single point with band energies, 3 runs (cell with vacuum): from 26 s (30 atoms, 25 k-points, bands at 34 k-points) to 81 s (60 atoms, 15 k-points, bands at 35 k-points) on 16 vCPUs (AMD EPYC), summing to 2.8 min.", "r²SCAN single point with band energies, 2 runs (5 atoms, bands at 1 k-point): 4 s (108 k-points) and 5 s (128 k-points) on 4 vCPUs (AMD EPYC).", "HSE06 single point with band energies (5 atoms, 128 k-points, bands at 1 k-point): 9 s on 16 vCPUs (AMD EPYC).", "HSE06 single point, 3 runs (cell with vacuum): from 46 s (20 atoms, 9 k-points) to 3.9 min (40 atoms, 6 k-points) on 16 vCPUs (AMD EPYC), summing to 8.0 min.", "r²SCAN single point, 2 runs (30 atoms, cell with vacuum): 32 s (30 k-points) and 1.9 min (196 k-points) on 16 vCPUs (AMD EPYC).", "Together these used 7.5 vCPU-hours.", "These runs were for 5 cuts of its faces together."]}}